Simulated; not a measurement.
{"formula": "GaS", "space_group": "R-3m", "property": "Seebeck coefficient against doping and temperature", "of": {"carriers": "holes"}, "method": {"name": "Boltzmann equation at a constant relaxation time, on r²SCAN's bands with spin–orbit coupling and without rVV10", "program": "The DFT code and BoltzTraP2 26.3.1"}, "notes": ["BoltzTraP2 interpolated the bands from 383 k-points that symmetry leaves distinct, and misses further points near the edges by about 1 meV.", "Each mass is that of one parabolic band with as many holes and the same conductivity or Seebeck coefficient.", "The values without an axis are for grains of all orientations side by side.", "While one sign of carrier conducts, the coefficient depends on how the relaxation time changes with energy, and not on its length. The second set of values has scattering in proportion to the density of states, which in doped crystals missed measurements by more, nearly always falling short, and sometimes had the wrong sign.", "The highest power factor is sought among the dopings of 10¹⁷ to 10²¹ per cm³ that give the coefficient the carriers' own sign, and leave the Fermi level within 0.5 eV of the gap.", "Doping only moves the Fermi level in the static crystal's bands, which is crude at 10²¹ per cm³. Phonon drag and polarons are left out, and whether the crystal can be so doped or so heated isn't calculated.", "The remaining notes are on the crystal's structure and ground state.", "A real form can lie above another if it is made at high pressure or temperature. DFT can also misrank two forms, as r²SCAN puts rutile above anatase, and hcp Co above bcc.", "The gap in r²SCAN+rVV10 is typically 20 to 30% too narrow, by our tests."], "caution": "Some of these results are doubtful; see the notes after them.", "structure": {"cell": {"a": 3.588, "c": 23.256}, "sites": [["Ga", "6c", 0, 0, 0.0523], ["S", "6c", 0, 0, 0.2351]], "relaxed_in": "r²SCAN+rVV10", "starting_structure": "a calculated one from the Materials Project"}, "values": {"net_doping_per_cm3": [1e+18, 1e+19, 1e+20, 1e+21], "seebeck_coefficient_microvolt_per_K": {"300 K": [491, 295, 118, 26], "600 K": [576, 378, 188, 52], "900 K": [625, 427, 234, 76]}, "seebeck_coefficient_with_scattering_by_density_of_states_microvolt_per_K": {"300 K": [447, 253, 88, 12], "600 K": [533, 336, 150, 26], "900 K": [582, 384, 192, 41]}, "seebeck_coefficient_by_axis_microvolt_per_K": {"a": {"300 K": [509, 313, 135, 36], "600 K": [601, 403, 213, 70], "900 K": [655, 457, 263, 101]}, "c": {"300 K": [488, 292, 115, 23], "600 K": [570, 372, 182, 45], "900 K": [617, 419, 226, 66]}}, "conductivity_over_relaxation_time_1e18_per_ohm_m_s": {"300 K": [0.054, 0.53, 5.0, 38], "600 K": [0.049, 0.49, 4.7, 38], "900 K": [0.046, 0.46, 4.5, 37]}, "conductivity_over_relaxation_time_by_axis_1e18_per_ohm_m_s": {"a": {"300 K": [0.012, 0.12, 1.3, 16], "600 K": [0.013, 0.13, 1.4, 16], "900 K": [0.014, 0.14, 1.4, 16]}, "c": {"300 K": [0.14, 1.4, 13, 83], "600 K": [0.12, 1.2, 11, 81], "900 K": [0.11, 1.1, 10, 78]}}, "fermi_level_below_the_valence_band_top_eV": {"300 K": [-0.09, -0.02, 0.07, 0.34], "600 K": [-0.22, -0.1, 0.04, 0.34], "900 K": [-0.38, -0.2, -0.01, 0.33]}, "conductivity_mass_in_electron_masses": {"300 K": [0.53, 0.53, 0.56, 0.73], "600 K": [0.57, 0.57, 0.59, 0.75], "900 K": [0.61, 0.62, 0.63, 0.77]}, "seebeck_mass_in_electron_masses": {"300 K": [0.98, 0.98, 0.95, 0.87], "600 K": [0.94, 0.94, 0.93, 0.88], "900 K": [0.92, 0.92, 0.92, 0.88]}, "highest_power_factor_over_relaxation_time_1e10_W_per_m_K2_s": {"300 K": 7.3, "600 K": 17, "900 K": 28}, "doping_at_that_power_factor_per_cm3": {"300 K": 7e+19, "600 K": 2e+20, "900 K": 3e+20}, "seebeck_coefficient_at_that_power_factor_microvolt_per_K": {"300 K": 147, "600 K": 151, "900 K": 154}, "gap_of_these_bands_eV": 1.99}, "ground_state": {"method": "r²SCAN+rVV10", "program": "dft", "energy_above_hull_meV_per_atom": 6, "magnetic_order": "none"}, "notes_on_the_results": {"notes": ["The bands have a gap of 1.99 eV, against a gap of 1.99 eV without spin–orbit coupling.", "Within 0.3 eV of their top, the valence bands have maxima at the zone-boundary point k = (0, 0, 1.5) (one valley). Here k is in the reciprocal axes of the conventional cell. Valleys with a barrier of under 15 meV between them count as one.", "The remaining notes are on the crystal's structure and ground state.", "The crystal lies 6 meV per atom above another structure of this formula, a measured one (COD 9008966) in space group P6_3/mmc."], "on_the_method": {"known_error": "In our only tests with gaps over 1 eV in r²SCAN, on three oxides and TiCoSb, whose gaps reach 2.2 eV, it fell short of all 14 measured coefficients, typically by a third."}}, "run_times": {"this_property": ["r²SCAN single point, 2 runs (4 atoms): 3 s (100 k-points) and 9 s (512 k-points) on 4 vCPUs (Intel Xeon).", "r²SCAN single point with band energies, 2 runs (4 atoms, 100 k-points): 3 s (bands at 25 k-points) and 5 s (bands at 94 k-points) on 4 vCPUs (Intel Xeon).", "r²SCAN+SOC single point with band energies (4 atoms, 100 k-points, bands at 60 k-points): 10 s on 4 vCPUs (AMD EPYC).", "r²SCAN+SOC single point with band energies, 2 runs (4 atoms, 100 k-points): 8 s (bands at 160 k-points) and 9 s (bands at 199 k-points) on 16 vCPUs (AMD EPYC).", "BoltzTraP2, band interpolation and Boltzmann transport (4 atoms, 4 bands, 383 irreducible k-points): 7 s on 4 vCPUs (Intel Xeon).", "BoltzTraP2, band interpolation and search for valleys (4 atoms, 4 bands, 383 irreducible k-points): 4 s on 4 vCPUs (Intel Xeon).", "Together these used 7.3 vCPU-minutes."]}}